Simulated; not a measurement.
{"formula": "La3Y3Si4", "space_group": "Amm2", "property": "relaxed structure and formation energy", "method": {"name": "r²SCAN", "program": "dft", "known_error": "On alloys and other crystals with few anions or none in our tests, it missed measured formation enthalpies by 0.05 eV per atom and volumes by 1.5% on average. Its competing phases and elements may have used any of our builds. Put on one zero, their energies agreed within 0.13 meV per atom in nine of ten, but about one magnetic run in fifty ended in another state."}, "notes": ["A learned potential took the relaxation's first steps, and DFT finished it. No distortion of lower symmetry was looked for, except any that an order of spins or orbitals brings, so the crystal may be unstable against one.", "The hull is built from a list of measured and predicted phases of these elements, in the same method. Most of those were relaxed by a learned potential and then loosely by DFT, which in a few left the potential's cell as it was.", "In our tests the cohesive energies of 22 transition metals missed by 0.4 eV per atom on average, and a compound carries its elements' errors in proportion.", "The states at the Fermi level are averaged over about 0.1 eV.", "A label such as La1 counts that element's sites, in the structure's order.", "The formation energy is relative to double hcp La, hcp Y (ferromagnetic in r²SCAN, unlike the real metal; the moments lower that metal by about 40 meV per Y atom) and diamond Si.", "Our list of phases has no other structure of this formula, so none was compared."], "caution": "Some of these results are doubtful; see the notes after them.", "structure": {"cell": {"a": 4.258, "b": 10.642, "c": 11.318}, "sites": [["La", "2a", 0, 0, 0], ["La", "4e", 0.5, 0.2288, 0.0813], ["Y", "2a", 0, 0, 0.6517], ["Y", "4d", 0, 0.1756, 0.3401], ["Si", "2b", 0.5, 0, 0.2433], ["Si", "2b", 0.5, 0, 0.4581], ["Si", "4e", 0.5, 0.1136, 0.818]], "relaxed_in": "r²SCAN", "before_relaxation": {"source": "a calculated one from the Alexandria database", "space_group": "Amm2", "cell": {"a": 4.225, "b": 10.648, "c": 11.286}, "sites": [["La", "2a", 0, 0, 0], ["La", "4e", 0.5, 0.2315, 0.0808], ["Y", "2a", 0, 0, 0.6519], ["Y", "4d", 0, 0.176, 0.3391], ["Si", "2b", 0.5, 0, 0.2406], ["Si", "2b", 0.5, 0, 0.4572], ["Si", "4e", 0.5, 0.1143, 0.8187]]}}, "values": {"formation_energy_eV_per_atom": -0.68, "energy_above_hull_meV_per_atom": 94, "cohesive_energy_eV_per_atom": 4.96, "band_gap_eV": 0.0, "states_at_fermi_level_per_eV_per_atom": 0.7, "unenhanced_sommerfeld_coefficient_mJ_per_K2_per_mol_of_atoms": 1.64, "density_g_per_cm3": 5.15, "volume_Å3_per_atom": 25.64, "magnetic_order": "ferromagnetic", "kind_of_order_is_decided_in_this_method": false, "net_moment_μB_per_formula_unit": 1.1, "dimensions_of_bonding": 3, "is_polar": true, "nearest_neighbours_Å": {"Si–Si": 2.42, "Y–Si": 3.04, "La–Si": 3.05}, "neighbours": {"La1": "6 Si (4 at 3.20 and 2 at 3.48 Å), 4 La at 3.36 Å and 3 Y (2 at 3.90 and 1 at 3.94 Å)", "La2": "4 Si at 3.05 to 3.22 Å, 2 La at 3.36 Å and 6 Y (2 at 3.61, 2 at 3.66 and 2 at 3.67 Å)", "Y1": "6 Si (2 at 3.06 and 4 at 3.09 Å) and 4 La at 3.67 Å", "Y2": "6 Si (2 at 3.04, 2 at 3.10 and 2 at 3.13 Å), 5 La (2 at 3.61, 2 at 3.66 and 1 at 3.90 Å) and 1 Y at 3.74 Å", "Si1": "1 Si at 2.43 Å, 4 Y at 3.04 Å and 4 La (2 at 3.05 and 2 at 3.48 Å)", "Si2": "1 Si at 2.43 Å, 6 Y (2 at 3.06 and 4 at 3.13 Å) and 2 La at 3.21 Å", "Si3": "1 Si at 2.42 Å, 4 Y (2 at 3.09 and 2 at 3.10 Å) and 4 La (1 at 3.16, 2 at 3.20 and 1 at 3.22 Å)"}, "lowest_mixture_of_other_formulas": [{"formula": "La2YSi2", "space_group": "P4/mbm", "share_of_atoms": 0.688, "formation_energy_eV_per_atom": -0.759, "structure_is_by_analogy": true}, {"formula": "Y5Si3", "space_group": "P6_3/mcm", "share_of_atoms": 0.2, "formation_energy_eV_per_atom": -0.784, "structure_is_from": "the Materials Project"}, {"formula": "La2Y3Si4", "space_group": "P2_1/c", "share_of_atoms": 0.113, "formation_energy_eV_per_atom": -0.848, "structure_is_from": "Alexandria"}], "energy_above_that_mixture_meV_per_atom": 94}, "notes_on_the_results": {"notes": ["The magnetic order is undecided, since the lowest states are too close to rank with confidence. DFT often gives a metal weak moments that the real one lacks, so this one's may not be real."]}, "run_times": {"relaxation_and_ground_state": ["The learned potential PET-MAD, first guess at the structure, which DFT may not use (10 atoms): 10 s on 4 vCPUs (AMD EPYC).", "r²SCAN single point, 7 runs (10 atoms): from 15 s (180 k-points, light settings) to 97 s (180 k-points, spin-polarised, light settings) on 4 vCPUs, summing to 6.9 min.", "r²SCAN single point, 5 runs (spin-polarised): from 45 s (10 atoms, 350 k-points) to 99 s (20 atoms, 96 k-points, light settings) on 16 vCPUs (AMD EPYC), summing to 5.9 min.", "r²SCAN relaxation, 2 runs (10 atoms, 168 k-points): 14 s (5 steps) and 51 s (spin-polarised, 6 steps) on 16 vCPUs (AMD EPYC).", "r²SCAN single point with band energies (10 atoms, 350 k-points, bands at 166 k-points, spin-polarised): 3.1 min on 16 vCPUs (AMD EPYC).", "Together these used 3.2 vCPU-hours."]}}